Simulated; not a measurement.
{"formula": "Sc6As2TeS3", "space_group": "C2/m", "property": "relaxed structure and formation energy", "method": {"name": "r²SCAN", "program": "dft", "known_error": "On compounds other than oxides and halides in our tests, it missed measured formation enthalpies by 0.06 eV per atom and volumes by 1.6% on average. Its competing phases and elements may have used any of our builds. Put on one zero, their energies agreed within 0.13 meV per atom in nine of ten, but about one magnetic run in fifty ended in another state."}, "notes": ["A learned potential took the relaxation's first steps, and DFT finished it. No distortion of lower symmetry was looked for, except any that an order of spins or orbitals brings, so the crystal may be unstable against one.", "The values with spin–orbit coupling rest on a further run, with no atom moved. All the others leave it out.", "The hull is built from a list of measured and predicted phases of these elements, in the same method. Most of those were relaxed by a learned potential and then loosely by DFT, which in a few left the potential's cell as it was.", "In our tests the cohesive energies of 22 transition metals missed by 0.4 eV per atom on average, and a compound carries its elements' errors in proportion.", "The states at the Fermi level are averaged over about 0.1 eV.", "A label such as Sc1 counts that element's sites, in the structure's order.", "The formation energy is relative to hcp Sc (ferromagnetic in r²SCAN, unlike the real metal; the moments lower that metal by about 40 meV per Sc atom), black As (not its usual form), trigonal Te and orthorhombic S₈.", "Our list of phases has no other structure of this formula, so none was compared."], "structure": {"cell": {"a": 16.688, "b": 3.818, "c": 7.689, "beta": 103.25}, "sites": [["Sc", "4i", 0.1671, 0, 0.5833], ["Sc", "4i", 0.1782, 0, 0.091], ["Sc", "4i", 0.5003, 0, 0.2831], ["As", "4i", 0.3333, 0, 0.6674], ["Te", "2a", 0, 0, 0], ["S", "2c", 0, 0, 0.5], ["S", "4i", 0.3364, 0, 0.1677]], "relaxed_in": "r²SCAN", "before_relaxation": {"source": "a calculated one from the Alexandria database", "space_group": "C2/m", "cell": {"a": 16.735, "b": 3.819, "c": 7.705, "beta": 103.43}, "sites": [["Sc", "4i", 0.1663, 0, 0.584], ["Sc", "4i", 0.1787, 0, 0.0899], ["Sc", "4i", 0.4999, 0, 0.2835], ["As", "4i", 0.3333, 0, 0.6679], ["Te", "2a", 0, 0, 0], ["S", "2c", 0, 0, 0.5], ["S", "4i", 0.3368, 0, 0.1676]]}}, "values": {"formation_energy_eV_per_atom": -1.795, "energy_above_hull_meV_per_atom": 54, "cohesive_energy_eV_per_atom": 5.22, "band_gap_eV": 0.0, "states_at_fermi_level_per_eV_per_atom": 0.39, "unenhanced_sommerfeld_coefficient_mJ_per_K2_per_mol_of_atoms": 0.93, "density_g_per_cm3": 4.48, "volume_Å3_per_atom": 19.87, "magnetic_order": "none", "formation_energy_with_spin_orbit_eV_per_atom": -1.794, "band_gap_with_spin_orbit_eV": 0.0, "states_at_fermi_level_with_spin_orbit_per_eV_per_atom": 0.39, "dimensions_of_bonding": 3, "is_polar": false, "nearest_neighbours_Å": {"Sc–S": 2.54, "Sc–As": 2.7, "Sc–Te": 2.89}, "neighbours": {"Sc1": "3 As (1 at 2.70 and 2 at 2.71 Å), 3 S at 2.71 Å and 12 Sc at 3.69 to 3.87 Å [ScAs₃S₃ octahedron]", "Sc2": "3 S (1 at 2.57 and 2 at 2.73 Å), 2 As at 2.70 Å, 1 Te at 2.89 Å and 4 Sc (2 at 3.59 and 2 at 3.69 Å) [ScS₃As₂Te octahedron, angles 85 to 95°]", "Sc3": "3 S (2 at 2.54 and 1 at 2.67 Å), 1 As at 2.72 Å, 2 Te at 2.89 Å and 1 Sc at 3.34 Å [ScS₃AsTe₂ octahedron, angles 83 to 98°]", "As": "6 Sc (3 at 2.70, 2 at 2.71 and 1 at 2.72 Å)", "Te": "6 Sc at 2.89 Å", "S1": "6 Sc (4 at 2.54 and 2 at 2.71 Å)", "S2": "6 Sc at 2.57 to 2.73 Å"}, "lowest_mixture_of_other_formulas": [{"formula": "ScS", "space_group": "P6_3/mmc", "share_of_atoms": 0.417, "formation_energy_eV_per_atom": -2.123, "structure_is_by_analogy": true}, {"formula": "Sc2AsTe", "space_group": "P6_3/mmc", "share_of_atoms": 0.333, "formation_energy_eV_per_atom": -1.547, "structure_is_by_analogy": true}, {"formula": "Sc3As2S", "space_group": "Immm", "share_of_atoms": 0.25, "formation_energy_eV_per_atom": -1.797, "structure_is_from": "OQMD"}], "energy_above_that_mixture_meV_per_atom": 54}, "notes_on_the_results": {"notes": ["Through its 3 As and 3 S, Sc1 shares edges with 12 Sc, and corners with 6 Sc (Sc–As/S–Sc 174 to 180°). Through its 2 As, 1 Te and 3 S, Sc2 shares edges with 12 Sc, and corners with 6 Sc (Sc–S/As/Te–Sc 174 to 180°). Through its 1 As, 2 Te and 3 S, Sc3 shares edges with 12 Sc, and corners with 6 Sc (Sc–S/As/Te–Sc 174 to 180°).", "No lower state came from starting with parallel spins."]}, "run_times": {"relaxation_and_ground_state": ["The learned potential PET-MAD, first guess at the structure, which DFT may not use (12 atoms): 11 s on 4 vCPUs (AMD EPYC).", "r²SCAN single point, 2 runs (12 atoms): 13 s (162 k-points, light settings) and 14 s (36 k-points, spin-polarised) on 4 vCPUs (AMD EPYC).", "r²SCAN single point, 3 runs (12 atoms): from 11 s (162 k-points, spin-polarised, light settings) to 15 s (450 k-points) on 16 vCPUs (AMD EPYC), summing to 38 s.", "r²SCAN relaxation, 2 runs (12 atoms): 16 s (160 k-points, 5 steps) and 25 s (450 k-points, 4 steps) on 16 vCPUs (AMD EPYC).", "r²SCAN single point with band energies (12 atoms, 200 k-points, bands at 282 k-points): 20 s on 16 vCPUs (AMD EPYC).", "r²SCAN single point with density of states (12 atoms, 96 k-points, 768-point k-mesh for the density of states): 18 s on 16 vCPUs (AMD EPYC).", "r²SCAN+SOC single point with density of states (12 atoms, 96 k-points, 768-point k-mesh for the density of states): 52 s on 16 vCPUs (AMD EPYC).", "Together these used 48 vCPU-minutes."]}}